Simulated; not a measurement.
{"formula": "Y2Au3Si2", "space_group": "C2/m", "property": "plasma frequency and Fermi velocity", "method": {"name": "r²SCAN", "program": "The DFT code and BoltzTraP2 26.3.1", "known_error": "In our tests on 28 metals, its plasma frequencies missed the measured ones by 13% in the median and were mostly too high, most of all in the magnets Fe and FeSn, at 1.7 and 2.6 times the measured."}, "notes": ["BoltzTraP2 interpolated the bands from 1102 irreducible k-points. The sums over the Fermi surface are at 300 K, without spin–orbit coupling. The plasma frequency is Drude's, unscreened. All electrons are taken to have one mean free path λ, which isn't calculated. Correlations that make electrons heavier are left out."], "structure": {"cell": {"a": 10.317, "b": 4.027, "c": 7.196, "beta": 115.33}, "sites": [["Y", "4i", 0.3604, 0, 0.2241], ["Au", "2a", 0, 0, 0], ["Au", "4i", 0.1223, 0, 0.4454], ["Si", "4i", 0.353, 0, 0.8]], "relaxed_in": "r²SCAN", "starting_structure": "a calculated one from the Alexandria database"}, "values": {"plasma_frequency_eV": 3.41, "rms_fermi_velocity_1e5_m_per_s": 5.52, "resistivity_times_mean_free_path_1e-16_ohm_m2": 23.9, "lowest_plasma_frequency_eV": 2.33, "highest_plasma_frequency_eV": 4.01, "resistivity_times_mean_free_path_along_best_axis_1e-16_ohm_m2": 17.1, "resistivity_times_mean_free_path_along_worst_axis_1e-16_ohm_m2": 47.7}, "ground_state": {"method": "r²SCAN", "program": "dft", "energy_above_hull_meV_per_atom": 113, "magnetic_order": "none"}, "notes_on_the_results": {"notes": ["The plasma frequency is 4.01 eV along b, 3.67 at 21° from [101] and 2.33 along [10−1], with a root mean square of 3.41. On their own k-mesh, these sums have 0.28 states per eV and atom at the Fermi level.", "The resistivity times λ is 17.1 × 10⁻¹⁶ Ω m² along b, 21.7 at 22° from [101] and 47.7 along [10−1], with a harmonic mean of 23.9."]}, "run_times": {"this_property": ["r²SCAN single point with band energies, 5 runs (7 atoms, 360 k-points): from 7 s (bands at 320 k-points) to 10 s (bands at 1,102 k-points) on 16 vCPUs, summing to 41 s.", "BoltzTraP2, band interpolation and Boltzmann transport, 3 runs (7 atoms, 3 bands): from 3 s (144 irreducible k-points) to 6 s (1,102 irreducible k-points) on 4 vCPUs (Intel Xeon), summing to 13 s.", "Together these used 12 vCPU-minutes."]}}